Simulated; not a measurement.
{"formula": "PtB", "space_group": "P-1", "property": "Bader charges", "method": {"name": "r²SCAN, with Bader's analysis of the density", "program": "our DFT code", "known_error": "In our tests on over 100 crystals, our DFT code's and VASP's mean charges of an element differed by 0.01 e in the median, and by about 0.3 e at most, in perchlorates, where our DFT code's match a calculation with all the electrons."}, "notes": ["A Bader charge is not an oxidation state: in a salt it's usually smaller, and in an alloy it also counts how the atoms share the space.", "Our own script averages the atoms' charges, and gives any maximum of the density on a bond between two like atoms of a non-metal or metalloid to those atoms.", "Electrons between the atoms, as in an electride, count as an atom's unless the density has a maximum there.", "The values leave out spin–orbit coupling."], "caution": "The crystal's structure or ground state is in some doubt; see the notes after the results.", "structure": {"cell": {"a": 3.36, "b": 3.521, "c": 4.315, "alpha": 91.05, "beta": 105.99, "gamma": 105.72}, "sites": [["Pt", "2i", 0.1881, 0.217, 0.2902], ["B", "2i", 0.2428, 0.4025, 0.8163]], "relaxed_in": "r²SCAN", "starting_structure": "a calculated one from the Alexandria database"}, "values": {"mean_charges_e": {"Pt": -0.37, "B": 0.37}, "mean_basin_volumes_Å3": {"Pt": 16.8, "B": 6.7}}, "ground_state": {"method": "r²SCAN", "program": "our DFT code", "energy_above_hull_meV_per_atom": 62, "magnetic_order": "none"}, "notes_on_the_results": {"notes": ["The remaining notes are on the crystal's structure and ground state.", "Another structure of this formula, one from OQMD in space group P-3m1, lies 53 meV per atom below the crystal."]}, "run_times": {"this_property": ["Our DFT code, r²SCAN single point with Bader charges (4 atoms, 4,940 k-points): 12 s on 16 vCPUs (AMD EPYC)."]}}